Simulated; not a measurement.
{"formula": "Au6GaGe2", "space_group": "C2/m", "property": "Bader charges", "method": {"name": "r²SCAN, with Bader's analysis of the density", "program": "our DFT code", "known_error": "In our tests on over 100 crystals, our DFT code's and VASP's mean charges of an element differed by 0.01 e in the median, and by about 0.3 e at most, in perchlorates, where our DFT code's match a calculation with all the electrons."}, "notes": ["Sites are numbered by element in the order of the structure's list, and are given only where an element's atoms differ by 0.05 e or more.", "A Bader charge is not an oxidation state: in a salt it's usually smaller, and in an alloy it also counts how the atoms share the space.", "Our own script averages the atoms' charges, and gives any maximum of the density on a bond between two like atoms of a non-metal or metalloid to those atoms.", "Electrons between the atoms, as in an electride, count as an atom's unless the density has a maximum there.", "The values leave out spin–orbit coupling."], "values": {"mean_charges_e": {"Au": -0.28, "Ga": 0.71, "Ge": 0.49}, "charges_of_unlike_sites_e": {"Au1": -0.17, "Au2": -0.31, "Au3": -0.36}, "mean_basin_volumes_Å3": {"Au": 21.7, "Ga": 13.3, "Ge": 17.0}}, "structure": {"cell": {"a": 13.783, "b": 3.879, "c": 7.414, "beta": 116.41}, "sites": [["Au", "4i", 0.1689, 0, 0.9265], ["Au", "4i", 0.3196, 0, 0.3447], ["Au", "4i", 0.4962, 0, 0.2442], ["Ga", "2a", 0, 0, 0], ["Ge", "4i", 0.1459, 0, 0.3958]], "relaxed_in": "r²SCAN", "starting_structure": "a calculated one from the Alexandria database"}, "ground_state": {"method": "r²SCAN", "program": "our DFT code", "energy_above_hull_meV_per_atom": 104, "magnetic_order": "none"}, "run_times": {"this_property": ["Our DFT code, r²SCAN single point with Bader charges (9 atoms, 560 k-points): 21 s on 16 vCPUs (Intel Xeon)."]}}